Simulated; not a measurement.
{"formula": "SrLaZnRuO6", "space_group": "Pc", "property": "band gap", "method": {"name": "HSE06, without phonons or spin–orbit coupling", "program": "dft", "known_error": "In our one test on a magnet of a 4d or 5d metal HSE06's gap was about 2 eV wider than the measured one, and in 44 magnetic insulators of 3d metals it missed by 0.7 eV on average."}, "notes": ["Whether the gap is direct is judged in the zone of the magnetic cell, which is twice as large as the crystal's primitive cell and folds its bands.", "Excitations within a partly filled d shell can absorb light far below this gap.", "The remaining notes are on the crystal's structure and ground state.", "r²SCAN can choose the wrong magnetic order, or give one to a crystal that really has none."], "caution": "The crystal's structure or ground state is in some doubt; see the notes after the results.", "values": {"band_gap_eV": 2.76, "gap_type": "indirect", "least_direct_gap_eV": 2.79}, "structure": {"cell": {"a": 5.588, "b": 5.617, "c": 9.661, "beta": 125.26}, "sites": [["Sr", "2a", 0, 0.2193, 0], ["La", "2a", 0.4882, 0.2883, 0.5012], ["Zn", "2a", 0.7449, 0.2446, 0.2506], ["Ru", "2a", 0.2448, 0.2488, 0.75], ["O", "2a", 0.0073, 0.4623, 0.7838], ["O", "2a", 0.0833, 0.0323, 0.2892], ["O", "2a", 0.42, 0.4791, 0.2128], ["O", "2a", 0.4849, 0.0457, 0.7101], ["O", "2a", 0.5497, 0.2673, 0.9919], ["O", "2a", 0.9237, 0.2389, 0.5072]], "relaxed_in": "r²SCAN", "starting_structure": "a calculated one from the Materials Project"}, "ground_state": {"method": "r²SCAN", "program": "dft", "energy_above_hull_meV_per_atom": 0, "band_gap_eV": 1.49, "magnetic_order": "antiferromagnetic"}, "notes_on_the_results": {"notes": ["The remaining notes are on the crystal's structure and ground state.", "The ground state leaves out spin–orbit coupling, which is strong on Ru, and can change or remove the moments, and with them the order and any gap."]}, "run_times": {"this_property": ["HSE06 single point with band energies (40 atoms, 16 k-points, bands at 5 k-points, spin-polarised): 1.8 min on 32 vCPUs (AMD EPYC)."]}}